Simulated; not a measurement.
{"formula": "Ba4Ag2Mn2O2(AsO3)(AsO4)3", "space_group": "P1", "property": "refractive index and optical absorption", "method": {"name": "r²SCAN+U by independent particles, moved to HSE06's gap, without excitons, local fields, phonons or spin–orbit coupling", "program": "dft", "known_error": "We have no test on magnets, and in our tests on 54 other crystals with direct gaps over 1.2 eV, it missed the refractive index measured below the gap by 3% on average."}, "notes": ["In a magnet one shift for all transitions is crude, and those within an ion's own shell, which colour many such crystals, are missing.", "The onsets share the error of HSE06's gap. In our tests on 44 magnetic insulators of 3d metals, HSE06 missed the measured gap, mostly an edge of absorption, by 0.7 eV on average, and was usually too wide.", "The remaining notes are on the crystal's structure and ground state.", "In our tests on oxides, the gap in r²SCAN with a U missed measured ones by 0.5 eV on average, and was about as often too wide as too narrow.", "r²SCAN+U can choose the wrong magnetic order, or give one to a crystal that really has none."], "caution": "Some of these results are doubtful; see the notes after them.", "structure": {"cell": {"a": 5.875, "b": 8.748, "c": 9.558, "alpha": 63.96, "beta": 90.03, "gamma": 90.14}, "sites": [["Ag", "1a", 0, 0, 0], ["Ag", "1a", 0.5252, 0.6663, 1.0021], ["Ba", "1a", 0.5455, 0.0705, 0.7359], ["Ba", "1a", 0.5332, 0.6147, 0.594], ["Ba", "1a", 0.9908, 0.0513, 0.3957], ["Ba", "1a", 1.0261, 0.5991, 0.2656], ["Mn", "1a", 0.2552, 0.3377, -0.002], ["Mn", "1a", 0.7586, 0.338, 0.9987], ["As", "1a", 0.0244, 0.7475, 0.8083], ["As", "1a", 0.5035, 0.3182, 0.3269], ["As", "1a", 0.4904, 0.9301, 0.1928], ["As", "1a", 1.0175, 0.3401, 0.679], ["O", "1a", -0.0925, 0.7892, 0.9587], ["O", "1a", 0.2558, 0.2934, 0.7916], ["O", "1a", 0.2667, 0.3639, 0.2125], ["O", "1a", 0.2803, 0.8548, 0.3254], ["O", "1a", 0.503, 0.1088, 0.4493], ["O", "1a", 0.5062, 0.48, 0.914], ["O", "1a", 0.4976, 0.4396, 0.4236], ["O", "1a", 0.5069, 0.1489, 0.1005], ["O", "1a", 0.4202, 0.8771, 0.0464], ["O", "1a", 0.7373, 0.8475, 0.2834], ["O", "1a", 0.7448, 0.3657, 0.2162], ["O", "1a", 0.774, 0.303, 0.7883], ["O", "1a", 0.7961, 0.8121, 0.6808], ["O", "1a", 1.004, 0.5192, 0.9073], ["O", "1a", 1.0068, 0.1923, 0.0808], ["O", "1a", 1.0189, 0.5482, 0.5555], ["O", "1a", 1.002, 0.2113, 0.5897]], "relaxed_in": "r²SCAN+U (U = 1.7 eV on Mn)", "starting_structure": "a calculated one from the Materials Project"}, "values": {"refractive_index_at_long_wavelengths": 1.9, "electronic_permittivity": 3.62, "refractive_index_at_589_nm": 1.95, "refractive_index_at_589_nm_by_polarisation": {"at 4° from c": 1.9, "nearly perpendicular to the ac plane": 1.97, "nearly perpendicular to the bc plane": 1.99}, "birefringence_at_long_wavelengths": 0.065, "birefringence_at_589_nm": 0.09, "abbe_number": null, "onset_of_direct_absorption_at_1_per_μm_eV": 2.79, "onset_above_band_gap_eV": 0.25, "onset_of_direct_absorption_at_10_per_μm_eV": 4.72, "direct_absorption_at_589_nm_per_μm": 0, "efficiency_of_an_ideal_solar_cell_0.5_μm_thick_by_direct_absorption_percent": 4.9}, "ground_state": {"method": "r²SCAN+U", "program": "dft", "energy_above_hull_meV_per_atom": 47, "magnetic_order": "ferromagnetic", "kind_of_order_is_decided_in_this_method": false}, "notes_on_the_results": {"notes": ["Every transition is moved up by 1.30 eV, which makes the least direct gap 2.77 eV, as in HSE06. The band gap in HSE06 is 2.54 eV, and without phonons nothing is absorbed between the two.", "The transition across r²SCAN+U's least direct gap, at Γ, is forbidden or nearly so: its Kane energy 2|p|²/m is under 0.01 eV. No transition at that point up to 3.0 eV higher has a mean Kane energy of 1 eV.", "Some polarisation reaches 1 per μm at 2.77 eV, and at 4.30 eV all of them do, a spread of 1.53 eV. The first polarisation lies at 20° from a and the last at 7° from c, 89° apart. In between, the strongest absorption falls back to 0.47 per μm, at 3.06 eV.", "Up to 10 eV, the mean ε₂, smoothed by 0.1 eV, has peaks of 0.44 at 3.3 eV and 3.2 at 8.8 eV.", "The mean index rises by 0.0490 from 656 to 486 nm, for an Abbe number of 19.4, which doesn't count, since with phonons the crystal would absorb some of that light across its indirect gap.", "Sunlight (AM1.5G) offers 5.7 mA/cm² above the band gap of 2.54 eV, of which a film 500 nm thick on a mirror, with no reflection at its front, absorbs 2.4 by direct transitions. With only the radiative loss of a perfect absorber with that gap, a film's efficiency would be 4.9%.", "The remaining notes are on the crystal's structure and ground state.", "The crystal's relaxation moved far from the starting structure.", "The magnetic order is undecided, since the lowest states are too close to rank with confidence.", "The gap depends on the order: in r²SCAN+U and on the same k-points, another state, with opposed spins and no net moment, has a gap that is 0.07 eV wider."]}, "run_times": {"this_property": ["HSE06 single point with band energies (29 atoms, 24 k-points, bands at 4 k-points, spin-polarised): 98 s on 32 vCPUs (AMD EPYC).", "r²SCAN+U single point with independent-particle optics (29 atoms, 96 k-points, 48-point k-mesh for the optics, 261 bands, k·p interpolation between the k-points, spin-polarised): 3.6 min on 16 vCPUs (AMD EPYC).", "r²SCAN+U single point with independent-particle optics (29 atoms, 96 k-points, 1 k-point for the optics, 68 empty bands, spin-polarised): 3.5 min on 16 vCPUs (AMD EPYC).", "Together these used 2.8 vCPU-hours."]}}